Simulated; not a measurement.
{"formula": "Na6WN4", "space_group": "P6_3mc", "property": "spin–orbit splittings at the band edges", "method": {"name": "r²SCAN with spin–orbit coupling", "program": "dft", "known_error": "In our tests on 11 semiconductors with no atom heavier than tellurium, r²SCAN's split-off energies were typically 5% under the measured ones (in Carrier and Wei, arXiv:cond-mat/0403409), while its gaps are usually too narrow, and its spin splittings have had only one test against measurement (Sakano et al., arXiv:1205.3005)."}, "notes": ["The bands, and so the gap, were made self-consistent with spin–orbit coupling, with no atom moved.", "The remaining notes are on the crystal's structure and ground state.", "The gap in r²SCAN is typically 20 to 30% too narrow, by our tests."], "values": {"r²SCAN_gap_without_the_coupling_eV": 2.11, "r²SCAN_gap_with_the_coupling_eV": 2.11, "valence_top_at": "Γ", "conduction_bottom_at": "Γ", "valence_spin_splitting_meV": 0, "valence_spin_splitting_coefficient_α_eV_Å": "under 0.05", "conduction_spin_splitting_meV": 0, "conduction_spin_splitting_coefficient_α_eV_Å": "under 0.05"}, "structure": {"cell": {"a": 7.819, "c": 6.09}, "sites": [["Na", "6c", 0.1413, 0.8587, 0], ["Na", "6c", 0.4594, 0.5406, 0.3095], ["W", "2b", "1/3", "2/3", 0.7163], ["N", "2b", "1/3", "2/3", 0.0239], ["N", "6c", 0.2011, 0.7989, 0.6145]], "relaxed_in": "r²SCAN", "starting_structure": "a guess, made by putting other elements into another crystal's structure, and relaxing or resizing it with learned potentials"}, "ground_state": {"method": "r²SCAN", "program": "dft", "energy_above_hull_meV_per_atom": 0, "magnetic_order": "none"}, "notes_on_the_results": {"notes": ["Without the coupling, neither edge is a threefold level that lies clear of the other bands, so no split-off energy is given.", "Spins at the valence edge: the band's two branches lie within 1 meV of each other. Near Γ they have no splitting that is linear in k, or one with a coefficient under 0.05 eV Å. The fit gives about 0.007, which is too small to be resolved here.", "Spins at the conduction edge: the band's two branches lie within 1 meV of each other. Near Γ they have no splitting that is linear in k, or one with a coefficient under 0.05 eV Å. The fit gives about 0.021, which is too small to be resolved here."]}, "run_times": {"this_property": ["r²SCAN+SOC single point with band energies (22 atoms, 36 k-points, with a search for the band edges over many further k-points): 70 s on 16 vCPUs (Intel Xeon)."]}}